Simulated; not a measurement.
{"formula": "LaSb3Te6", "space_group": "P2_1/m", "property": "point defect", "of": {"defect": "interstitial La"}, "method": {"name": "HSE06 supercell at one k-point, with the atoms held where r²SCAN+rVV10 left them after a search in PBEsol, and corrected for its size", "program": "VASP 6.6.1, with our DFT code for the band gap and the permittivities, and pydefect 0.10.1 for the correction"}, "notes": ["Charges from +3 to +1 were calculated, in a supercell of 60 atoms whose images lie 12.9 Å apart. There, at one mean-value k-point, away from Γ, VASP relaxed nine defect structures with PBEsol, and then, with r²SCAN+rVV10, the best at each charge that the defect held. A relaxation stops, often at its first step in the second functional, once it is predicted to gain under 4 meV more in the first or 8 meV in the second, and that gain is counted. One that runs out of steps may have up to 50 meV left. The size correction (after Kumagai and Oba) uses a static permittivity of 23 to 55 by axis.", "The remaining notes are on the crystal's structure and ground state.", "Without spin–orbit coupling, a narrow gap in r²SCAN+rVV10 of a compound of Sb, Te, Hg or Tl can be too wide as well as too narrow.", "With spin–orbit coupling a gap in r²SCAN+rVV10 is usually too narrow, so it needn't be nearer the real one than the gap without."], "caution": "Some of these results are doubtful; see the notes after them.", "values": {"host_band_gap_eV": 0.83, "stable_charges": null, "transition_levels": [{"charges": "+3/+1", "above_valence_band_eV": 0.44, "below_conduction_band_eV": 0.39}, {"charges": "+1/0", "above_valence_band_eV": null, "below_conduction_band_eV": null}]}, "structure": {"cell": {"a": 13.04, "b": 4.298, "c": 13.028, "beta": 109.71}, "sites": [["La", "2e", 0.1941, 0.25, 0.0425], ["Sb", "2e", 0.3466, 0.25, 0.4537], ["Sb", "2e", 0.6073, 0.25, 0.1432], ["Sb", "2e", 0.9508, 0.25, 0.6917], ["Te", "2e", 0.1286, 0.25, 0.476], ["Te", "2e", 0.2346, 0.25, 0.798], ["Te", "2e", 0.5659, 0.25, 0.3867], ["Te", "2e", 0.6013, 0.25, 0.9208], ["Te", "2e", 0.756, 0.25, 0.7456], ["Te", "2e", 0.9743, 0.25, 0.1141]], "relaxed_in": "r²SCAN+rVV10", "starting_structure": "a guess, made by putting other elements into a known structure and scaling its cell"}, "ground_state": {"method": "r²SCAN+rVV10", "program": "our DFT code", "energy_above_hull_meV_per_atom": 33, "magnetic_order": "none"}, "notes_on_the_results": {"notes": ["VASP then ran HSE06 on three of the defect's structures and on the perfect cell, with the atoms held. Those are the states that were stable in r²SCAN or might become so, with any other spin that lay lowest in PBEsol but that neither of the two could hold, and the hybrid hasn't tested any other charge. The valence-band top is the perfect cell's highest level, moved by r²SCAN's step from its k-point to the true top, and the gap of 0.8 eV is HSE06's by our DFT code. These values leave out spin–orbit coupling, which narrows the ground state's gap by 0.18 eV.", "The study in r²SCAN has these doubts. No charge more negative than +1 was calculated. The defect may rearrange again to take more carriers, so which of those are stable isn't known. The hybrid ran only on its structures, so a level beside a charge of 0 isn't settled here either.", "As the Fermi level rises through the gap, the defect's charge seems to go from +3 to +1, then 0. (+3/+1) lies 0.44 eV above the valence-band top and 0.39 eV below the conduction-band bottom. It takes more than one electron at once (negative U), and there the charge +2 lies 0.23 eV higher. (+1/0) is shallow: no supercell had that charge, and a hydrogen-like model with a calculated band mass of 0.39 free-electron masses binds it by under 0.01 eV. No negative state was found to be stable in the gap.", "Counting from the valence-band top, the study from r²SCAN+rVV10's energies, in the same gap, has (+3/+1) at 0.45 eV; (+1/0) shallow, under 0.01 eV from the conduction-band bottom by a hydrogen-like model. Not all of that study's levels are settled.", "At a charge of +3, it has 6 Te at 3.18 to 3.42 Å and 2 Sb at 3.36 Å. At a charge of +1, it has 6 Te at 3.19 to 3.42 Å and 1 Sb at 3.67 Å, and one Sb atom has moved 4.1 Å away from it.", "Where La has a partly filled d or f shell, its levels are less sure, since its structures and spins come from semilocal functionals, and a hybrid too can misplace such a shell. No run was made at a charge of 0, so a deeper state there isn't ruled out. No run was made at a negative charge, since the search stops where PBEsol shows no level of the defect's own for more electrons, so such a state isn't ruled out.", "Only its likeliest places were calculated, so a lower one may have been missed. At a charge of +1 it has pushed one Sb so far that it may have taken that atom's site, and left that atom as the interstitial. The two may then cost less apart. Only the nearest neighbours are listed, so longer bonds may be left out.", "The remaining notes are on the crystal's structure and ground state.", "The ground state's band edges weren't searched for again with spin–orbit coupling, so its gap with that may be too wide."], "on_the_method": {"known_error": "This sort of defect wasn't checked systematically, but donors' levels deeper than 0.1 eV were 0.3 eV from measured ones on average, and anion vacancies' 0.5 eV."}}, "run_times": {"this_property": ["Our DFT code, r²SCAN single point (20 atoms, 18 k-points): 24 s on 4 vCPUs (AMD EPYC).", "Our DFT code, r²SCAN single point (20 atoms, 56 k-points): 14 s on 16 vCPUs (AMD EPYC).", "Our DFT code, r²SCAN single point with band energies, 5 runs (20 atoms): from 13 s (36 k-points, bands at 4 k-points) to 44 s (40 k-points, bands at 86 k-points) on 16 vCPUs, summing to 2.1 min.", "Our DFT code, HSE06 single point with band energies (20 atoms, 18 k-points, bands at 3 k-points): 3.8 min on 32 vCPUs (Intel Xeon).", "Our DFT code, r²SCAN DFPT Γ-point phonons, permittivity and Born charges with their ground state (20 atoms, 56 k-points, 312-point k-mesh for the density and further k-points of its own for the field's response): 5.5 min on 32 vCPUs (AMD EPYC).", "pydefect, finite-size charge corrections, 16 runs: 2 to 3 s each on 4 vCPUs (AMD EPYC), summing to 40 s.", "Its runs, timed or not, include those on the perfect crystal, and the semilocal search for the defect's structures."]}}